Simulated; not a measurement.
{"material": "amorphous Si₅₈Sr₃₅Ba₇ oxide", "nominal_atomic_percent": {"Ba": 2.71, "O": 61.24, "Si": 22.48, "Sr": 13.57}, "how_its_cells_were_made": "The learned potential PET-MAD-S 1.6 cooled 6 melts of about 99 atoms (starting temperature 3700 to 4300 K) at 82 to 95 K/ps, with its pressure corrected to DFT's, to 45% of their starting temperature, and then to 300 K in a few ps. VASP, in r²SCAN+rVV10 without spin, then relaxed each glass's atoms and volume at 0 K. Springs kept the hot anions from pairing. So fast a quench leaves more disorder than a real glass has, and the composition may really crystallise or unmix.", "cell": "Number 2 of 6. One cell's values scatter about the glass's.", "atoms_in_the_cell": {"Ba": 2, "O": 62, "Si": 23, "Sr": 14}, "structure": {"method": "A learned potential's quench, last relaxed in r²SCAN+rVV10 by our DFT code.", "cubic_cell_side_angstrom": 11.688, "positions_angstrom": {"Ba": [[4.17, 9.12, 11.1], [2.14, 8.47, 6.79]], "O": [[6.13, 9.76, 9.4], [1.61, 10.62, 11.5], [6.7, 7.23, 5.08], [4.43, 1.94, 1.31], [3.43, 6.09, 0.04], [7.23, 4.02, 0.86], [0.69, 6.89, 8.29], [2.35, 2.89, 2.7], [0.45, 0.99, 4.36], [4.65, 9.05, 4.88], [8.16, 8.58, 11.24], [7.84, 3.5, 6.56], [3.72, 11.3, 2.46], [5.1, 7.0, 9.9], [2.24, 0.65, 6.27], [9.95, 7.33, 0.99], [4.99, 0.82, 9.46], [3.59, 9.46, 8.5], [2.0, 10.42, 4.55], [8.58, 6.03, 3.6], [11.34, 5.57, 3.38], [10.23, 7.62, 9.9], [1.0, 8.17, 10.62], [9.17, 8.16, 4.92], [7.17, 9.78, 5.44], [5.1, 7.23, 1.7], [11.1, 2.27, 0.81], [3.3, 4.9, 9.37], [10.61, 0.09, 8.36], [10.37, 4.05, 7.4], [11.51, 2.57, 9.87], [9.49, 4.1, 2.17], [1.73, 1.89, 11.5], [0.98, 8.78, 1.58], [5.23, 11.08, 7.21], [2.32, 1.99, 8.6], [9.45, 10.6, 4.32], [10.74, 9.54, 11.61], [4.41, 4.55, 1.93], [10.59, 11.67, 1.82], [11.65, 9.37, 8.45], [4.76, 2.73, 3.78], [2.69, 6.5, 2.55], [0.76, 4.43, 11.4], [8.65, 1.71, 1.49], [5.73, 8.46, 7.19], [4.38, 1.82, 6.95], [6.57, 1.52, 5.22], [6.89, 1.33, 7.76], [9.42, 9.78, 6.94], [7.41, 3.01, 3.27], [8.74, 5.9, 6.24], [0.15, 10.66, 6.27], [2.17, 3.37, 6.38], [7.41, 2.77, 10.24], [7.76, 5.54, 10.54], [5.38, 4.5, 10.82], [9.06, 1.24, 6.21], [6.07, 0.68, 2.89], [9.54, 0.58, 10.99], [5.52, 11.26, 0.49], [9.82, 3.97, 4.78]], "Si": [[7.01, 4.17, 10.86], [7.64, 1.88, 6.41], [9.71, 8.25, 11.36], [0.7, 9.35, 0.09], [9.88, 4.99, 3.47], [6.01, 8.63, 5.59], [3.94, 6.1, 1.62], [10.79, 10.48, 7.52], [9.26, 4.32, 6.33], [4.92, 0.38, 1.7], [0.03, 7.93, 9.28], [6.22, 2.05, 3.75], [5.14, 9.71, 8.15], [4.29, 5.68, 10.33], [2.73, 2.06, 7.07], [10.01, 1.03, 0.73], [1.13, 11.56, 5.3], [8.81, 9.7, 5.43], [5.32, 0.89, 7.93], [0.44, 2.88, 11.33], [8.26, 6.81, 5.0], [3.89, 3.1, 2.41], [8.18, 3.2, 1.84]], "Sr": [[3.78, 2.62, 10.48], [0.66, 6.21, 1.17], [0.95, 3.61, 4.45], [9.46, 2.16, 8.9], [7.44, 6.64, 1.08], [0.93, 0.36, 9.65], [9.76, 1.17, 3.95], [4.32, 11.55, 4.92], [10.44, 9.32, 2.55], [7.15, 0.09, 10.54], [7.34, 7.48, 9.16], [1.45, 0.65, 1.85], [3.15, 8.85, 2.95], [1.01, 4.41, 8.63]]}}, "density": {"method": "The volume that VASP's r²SCAN+rVV10 gave after the learned potential's quench.", "known_error": "It was 4% from the measured density (root mean square) in 45 oxide glasses and dense films.", "g_per_cm3": 3.27}, "thermal_conductivity": {"method": "Calculated by the harmonic theory of Allen and Feldman, in r²SCAN+rVV10 without spin, by our plane-wave PAW DFT code. That relaxed the cell's atoms again at its volume, to 0.003 eV/Å, and found its force constants by perturbation theory, at 500 eV and Γ. They were interpolated to 4×4×4 wavevectors, with the long-ranged forces of the Born charges. A mode's diffusivity sums its couplings to the others by the heat flux, and we gave that sum's delta function a Gaussian's standard deviation of 1.2 meV, which is four spacings of the lower half of the modes. The modes have Bose–Einstein statistics, and the structure is frozen at every temperature. Anharmonicity, the long free paths of sound waves, any electrons' heat and a film's interfaces are left out.", "known_error": "It usually reads low, and it failed its check on films. For about 55 bulk oxide glasses at room temperature, it gave a median 0.8 of the measured value, and 0.65 to 1.1 for eight in ten. About a quarter of those were measured as diffusivities, which we multiplied by our own heat capacities. For 19 oxide and nitride films the median was 0.8 too, but that range was 0.5 to 1.6, and it predicted the changes between one laboratory's films no better than assuming none. In–Zn and In–Ga–Zn oxides read 0.45 to 0.75, and no oxide of Hf or Zr could be checked. Other temperatures are nearly unchecked, and the cold values can be much lower still, as Si₃N₄'s was at 100 K.", "at_300_k_w_per_m_k": 0.514, "along_x_y_and_z_at_300_k_w_per_m_k": [0.52, 0.522, 0.501], "by_temperature_w_per_m_k": {"100 K": 0.327, "150 K": 0.404, "200 K": 0.453, "250 K": 0.488, "300 K": 0.514, "400 K": 0.552, "500 K": 0.576, "600 K": 0.593}}, "dielectric_response": {"method": "Perturbation theory in r²SCAN+rVV10 by our DFT code, on a shifted 2×2×2 mesh, with the ions' part from the harmonic modes at Γ. One soft mode can dominate that part in a cell.", "known_error": "These weren't themselves checked against measurements. In 356 oxide cells both constants were a median 2% above those of a method in VASP, whose static constant erred by about 25% against measured oxides. That one was 1.6 to 1.8 times too high for five of nine films with much La or Zr, and only 0.4 to 0.6 of the four highest measured constants, those of Nb₂O₅, SrTa₂O₆, LaLuO₃ and a bismuth borate.", "electronic_dielectric_constant": 2.5, "static_dielectric_constant": 7.08, "mean_born_charges_e": {"Ba": 2.52, "O": -1.73, "Si": 3.0, "Sr": 2.39}}, "run_times": ["r²SCAN+rVV10 relaxation, perturbation theory with a field and Allen–Feldman sums in our DFT code (101 atoms): 383 s on 16 vCPUs (AMD EPYC)."]}